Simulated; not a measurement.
{"formula": "CeNdH2Br4", "space_group": "P-6m2", "property": "band gap", "method": {"name": "HSE06, without phonons or spin–orbit coupling", "program": "our DFT code", "known_error": "We have no test on such magnets, and in our tests on 44 magnetic insulators of 3d metals HSE06 missed the measured gap by 0.7 eV on average."}, "notes": ["Whether the gap is direct is judged in the zone of the magnetic cell, which is 4 times as large as the crystal's primitive cell and folds its bands.", "Real 4f levels can lie within the gap, and absorb light below it.", "The remaining notes are on the crystal's structure and ground state.", "Nd is calculated as trivalent, with its 4f electrons held in the core, so their moment and levels are left out. Its PAW file is pslibrary's, regenerated with an added f projector that was set by agreement with VASP.", "r²SCAN leaves the 4f electron of trivalent Ce at the Fermi level, which can make an insulator a metal. A partly filled 4f shell has several states in r²SCAN, and a calculation can end in one that is up to 0.1 eV per atom above the lowest.", "r²SCAN+rVV10 can choose the wrong magnetic order, or give one to a crystal that really has none."], "caution": "The crystal's structure or ground state is in some doubt; see the notes after the results.", "structure": {"cell": {"a": 4.005, "c": 13.987}, "sites": [["Ce", "1a", 0, 0, 0], ["Nd", "1b", 0, 0, 0.5], ["H", "1c", "1/3", "2/3", 0], ["H", "1f", "2/3", "1/3", 0.5], ["Br", "2h", "1/3", "2/3", 0.3615], ["Br", "2i", "2/3", "1/3", 0.1396]], "relaxed_in": "r²SCAN+rVV10", "starting_structure": "a calculated one from the Open Quantum Materials Database"}, "values": {"band_gap_eV": 4.06, "gap_type": "indirect, but nearly direct", "least_direct_gap_eV": 4.09}, "ground_state": {"method": "r²SCAN+rVV10", "program": "our DFT code", "energy_above_hull_meV_per_atom": 0, "band_gap_eV": 0.95, "magnetic_order_without_the_4f_moments_of_Nd": "antiferromagnetic", "kind_of_order_is_decided_in_this_method": false}, "notes_on_the_results": {"notes": ["The remaining notes are on the crystal's structure and ground state.", "The magnetic order is undecided, since the states that were compared may fill their orbitals differently."]}, "run_times": {"this_property": ["Our DFT code, HSE06 single point with band energies (32 atoms, 15 k-points, bands at 7 k-points, spin-polarised): 17 min on 32 vCPUs (Intel Xeon)."]}}